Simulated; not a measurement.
{"formula": "CdNpTiO6", "space_group": "P-31c", "property": "relaxed structure and formation energy", "method": {"name": "r²SCAN+U (U = 1 eV on Np and 1.4 eV on Ti)", "program": "dft", "known_error": "On 18 oxides and halides of Np and Pu in our tests, each left out of the fit of its elements' energies, it missed measured formation enthalpies by 0.04 eV per atom on average, but, partly against estimated enthalpies, it put some halides 0.05 to 0.27 too low."}, "notes": ["A learned potential took the relaxation's first steps, and DFT finished it. No distortion of lower symmetry was looked for, except any that an order of spins or orbitals brings, so the crystal may be unstable against one.", "The values with spin–orbit coupling rest on a further run, with no atom moved and the spins started along c. All the others leave it out.", "The hull is built from a list of measured and predicted phases of these elements, in the same method. Most of those were relaxed by a learned potential and then loosely by DFT, which in a few left the potential's cell as it was.", "The energies of the metals with a U, and of O₂, F₂ and Cl₂, each have a shift that is fitted to measured formation enthalpies.", "The formation energy is relative to hcp Cd, Np's fitted energy, Ti's fitted energy and O₂'s fitted energy.", "Our list of phases has no other structure of this formula, so none was compared.", "The moments on neptunium are the spins alone, without the orbital moment, which opposes the spin and is usually as large or larger. The real moments on neptunium, and their order, may be quite different, or they may vanish.", "Neptunium has no stable isotope, so this crystal is radioactive.", "The formation energy isn't corrected for spin–orbit coupling.", "In our tests on NpO₂ and PuO₂, the gap in r²SCAN+U was 0.9 to 1.4 eV too narrow (against the measured gaps in McCleskey et al., J. Appl. Phys. 113, 013515, 2013).", "r²SCAN+U can choose the wrong magnetic order, or give one to a crystal that really has none."], "caution": "Some of these results are doubtful; see the notes after them.", "structure": {"cell": {"a": 5.378, "c": 9.377}, "sites": [["Cd", "2b", 0, 0, 0], ["Np", "2c", "1/3", "2/3", 0.25], ["Ti", "2d", "2/3", "1/3", 0.25], ["O", "12i", 0.0127, 0.3677, 0.6385]], "relaxed_in": "r²SCAN+U (U = 1 eV on Np and 1.4 eV on Ti)", "before_relaxation": {"source": "a calculated one from the Alexandria database", "space_group": "P-31c", "cell": {"a": 5.414, "c": 9.579}, "sites": [["Cd", "2b", 0, 0, 0], ["Np", "2c", "1/3", "2/3", 0.25], ["Ti", "2d", "2/3", "1/3", 0.25], ["O", "12i", 0.0119, 0.3683, 0.6398]]}}, "values": {"formation_energy_eV_per_atom": -2.671, "energy_above_hull_meV_per_atom": 40, "band_gap_eV": 2.39, "gap_is_direct": true, "least_direct_gap_eV": 2.39, "density_g_per_cm3": 6.98, "volume_Å3_per_atom": 13.05, "magnetic_order": "ferromagnetic", "kind_of_order_is_decided_in_this_method": false, "net_moment_μB_per_formula_unit": 1.0, "band_gap_with_spin_orbit_eV": 2.29, "dimensions_of_bonding": 3, "is_polar": false, "nearest_neighbours_Å": {"Ti–O": 1.97, "Np–O": 2.06, "Cd–O": 2.34}, "neighbours": {"Cd": "6 O at 2.34 Å [CdO₆ octahedron]", "Np": "6 O at 2.06 Å [NpO₆ octahedron, angles 77 to 97°]", "Ti": "6 O at 1.97 Å [TiO₆ octahedron, angles 81 to 94°]", "O": "1 Ti at 1.97 Å, 1 Np at 2.06 Å and 1 Cd at 2.34 Å"}, "shortest_distances_of_other_pairs_Å": {"Np–Ti": 3.11, "Cd–Np": 3.89, "Cd–Ti": 3.89}, "lowest_mixture_of_other_formulas": [{"formula": "CdNpO4", "space_group": "Cmmm", "share_of_atoms": 0.667, "formation_energy_eV_per_atom": -2.417, "structure_is_by_analogy": true}, {"formula": "TiO2", "space_group": "I4_1/amd", "share_of_atoms": 0.333, "formation_energy_eV_per_atom": -3.301, "structure_is_from": "the Materials Project"}], "energy_above_that_mixture_meV_per_atom": 40}, "notes_on_the_results": {"notes": ["The lowest orders that were compared lie within 1 meV per magnetic atom of each other, so in this method the crystal would order only below about 10 K, if at all, unless other pairs of spins couple more strongly.", "Through its 6 O, Cd shares corners with 6 Np and 6 Ti. Through its 6 O, Np shares edges with 3 Ti, and corners with 6 Cd. Through its 6 O, Ti shares edges with 3 Np, and corners with 6 Cd.", "The TiO₂ in the mixture lies 8 meV per atom below its usual form, which is in space group P4_2/mnm (COD 9001681).", "The magnetic order is undecided, since the lowest states are too close to rank with confidence.", "The gap depends on the order: in r²SCAN+U and on the same k-points, another state, with opposed spins and no net moment, has a gap that is 0.12 eV wider.", "Occupations of the f and d shells' natural orbitals, out of 1 for each spin, with U = 1 eV on Np and 1.4 eV on Ti: Np, majority 1.00, 0.39, 0.35 × 2, 0.13 × 3 and minority 0.29, 0.25 × 2, 0.12 × 3, 0.01; Ti, 0.29 × 2, 0.17 × 2, 0.15 in both spins. These 5f orbitals are found without spin–orbit coupling, which would mix them, so the real states are combinations of them.", "The electrons with a U may settle in several states, and this is the lowest that a search found in this cell.", "The band gap is direct, at Γ. Both edges of the gap belong to the majority spin."]}, "run_times": {"relaxation_and_ground_state": ["The learned potential PET-OMat, first guess at the structure, which DFT may not use (18 atoms): 7 s on 4 vCPUs (AMD EPYC).", "r²SCAN+U single point, 9 runs (18 atoms): from 20 s (48 k-points, light settings) to 51 s (96 k-points, spin-polarised, light settings) on 4 vCPUs (Intel Xeon), summing to 5.7 min.", "r²SCAN+U single point, 7 runs (spin-polarised): from 23 s (18 atoms, 196 k-points) to 76 s (36 atoms, 48 k-points, light settings) on 16 vCPUs (Intel Xeon), summing to 5.1 min.", "r²SCAN+U search for the lowest filling of the orbitals, 2 runs (18 atoms, 12 k-points, spin-polarised, light settings): 19 s to 2.8 min each on 4 vCPUs (Intel Xeon).", "r²SCAN+U relaxation (18 atoms, 48 k-points, spin-polarised, 5 steps): 36 s on 16 vCPUs (Intel Xeon).", "r²SCAN+U single point with band energies, 2 runs (18 atoms, 196 k-points, spin-polarised): 16 s (bands at 3 k-points) and 43 s (bands at 52 k-points) on 16 vCPUs (Intel Xeon).", "r²SCAN+U single point with band energies (18 atoms, 48 k-points, bands at 11 k-points, spin-polarised): 58 s on 4 vCPUs (Intel Xeon).", "r²SCAN+U+SOC single point with band energies (18 atoms, 48 k-points, bands at 11 k-points): 2.3 min on 16 vCPUs (Intel Xeon).", "Together these used 3.1 vCPU-hours."]}}